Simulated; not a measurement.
{"formula": "Sr3CaO4", "space_group": "Cmmm", "property": "point defect", "of": {"defect": "O vacancy", "site": ["O", "4i", 0, 0.2551, 0]}, "method": {"name": "HSE06 supercell at one k-point, with the atoms held where r²SCAN left them after a search in PBEsol, and corrected for its size", "program": "VASP 6.6.1, with our DFT code for the band gap and the permittivities, and pydefect 0.10.1 for the correction", "known_error": "Seven anion vacancies' levels were 0.5 eV from measured ones on average."}, "notes": ["The remaining notes are on the crystal's structure and ground state.", "The gap in r²SCAN is typically 20 to 30% too narrow, by our tests."], "caution": "Some of these results are doubtful; see the notes after them.", "structure": {"cell": {"a": 7.181, "b": 10.146, "c": 3.587}, "sites": [["Sr", "2a", 0, 0, 0], ["Sr", "4f", 0.25, 0.25, 0.5], ["Ca", "2b", 0.5, 0, 0], ["O", "4h", 0.2589, 0, 0.5], ["O", "4i", 0, 0.2551, 0]], "relaxed_in": "r²SCAN", "starting_structure": "a calculated one from the Alexandria database"}, "values": {"host_band_gap_eV": 4.81, "stable_charges": [2, 1, 0], "further_charges_may_be_stable": true, "transition_levels": [{"charges": "+2/+1", "above_valence_band_eV": 2.31, "below_conduction_band_eV": 2.5}, {"charges": "+1/0", "above_valence_band_eV": 3.92, "below_conduction_band_eV": 0.9}]}, "ground_state": {"method": "r²SCAN", "program": "our DFT code", "energy_above_hull_meV_per_atom": 27, "magnetic_order": "none"}, "notes_on_the_results": {"notes": ["Charges from +2 to 0 were calculated, in a supercell of 48 atoms whose images lie 9.5 Å apart. There, at one mean-value k-point, away from Γ, VASP relaxed six defect structures with PBEsol, and then, with r²SCAN, the best at each charge that the defect held. A relaxation stops, often at its first step in the second functional, once it is predicted to gain under 4 meV more in the first or 8 meV in the second, and that gain is counted. One that runs out of steps may have up to 50 meV left. The size correction (after Kumagai and Oba) uses a static permittivity of 17.9 to 18.6 by axis. Of two sites it is on the one that is lowest at a charge of +2, by 0.02 eV in PBEsol. Its other charges were started only there, and on another site its levels may differ.", "VASP then ran HSE06 on three of the defect's structures and on the perfect cell, with the atoms held. Those are the states that were stable in r²SCAN or might become so, and the hybrid hasn't tested any other charge. The valence-band top is the perfect cell's highest level, moved by r²SCAN's step from its k-point to the true top, and the gap of 4.8 eV is HSE06's by our DFT code.", "As the Fermi level rises through the gap, the defect's charge goes from +2 to +1, then 0. (+2/+1) lies 2.31 eV above the valence-band top and 2.50 eV below the conduction-band bottom. (+1/0) lies 3.92 eV above the valence-band top and 0.90 eV below the conduction-band bottom. No negative state was found to be stable in the gap.", "Counting from the valence-band top, the study from r²SCAN's energies, in the same gap, has (+2/+1) at 2.33 eV; (+1/0) at 4.03 eV.", "At a charge of +2, its nearest Ca (at first 2.48 Å away) moves about 0.25 Å outwards, and its 5 nearest Sr (at first 2.54 to 2.59 Å away) move about 0.15 Å outwards. At a charge of +1, with one unpaired electron and 76% of the atoms' spin on five Sr, one Ca and one O, its nearest Ca (at first 2.48 Å away) moves about 0.15 Å outwards, and its 5 nearest Sr (at first 2.54 to 2.59 Å away) move about 0.1 Å outwards. At a charge of 0, its nearest Ca (at first 2.48 Å away) moves about 0.1 Å outwards, and its 5 nearest Sr (at first 2.54 to 2.59 Å away) move about 0.05 Å outwards.", "No run was made at a negative charge, since the search stops where PBEsol shows no level of the defect's own for more electrons, so such a state isn't ruled out.", "HSE06 often makes so wide a gap too narrow, by a few tenths of an eV or, in the widest, by over 2 eV, so levels may lie further from one edge or both than is given, and one just inside the true gap may be missed."]}, "run_times": {"this_property": ["Our DFT code, r²SCAN single point (8 atoms, 80 k-points): 5 s on 4 vCPUs (AMD EPYC).", "Our DFT code, HSE06 single point with band energies, 2 runs (8 atoms, 54 k-points, bands at 1 k-point): 17 to 18 s each on 16 vCPUs (AMD EPYC).", "Our DFT code, r²SCAN single point with band energies (8 atoms, 128 k-points, bands at 4 k-points): 6 s on 4 vCPUs (AMD EPYC).", "Our DFT code, r²SCAN DFPT Γ-point phonons, permittivity and Born charges with their ground state (8 atoms, 80 k-points, further k-points of its own for the field's response): 9 s on 16 vCPUs (AMD EPYC).", "pydefect, finite-size charge corrections, 8 runs: 2 to 4 s each on 4 vCPUs, summing to 21 s.", "Its runs, timed or not, include those on the perfect crystal, and the semilocal search for the defect's structures."]}}